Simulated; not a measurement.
{"material": "CuAu", "space_group": "P4/mmm (123)", "method": "Plane-wave PAW DFT in our DFT code, on a perfect, fully ordered crystal, which may really be disordered, or stable only at another pressure or temperature. The main method, r²SCAN, relaxed it at 0 K within its space group, and searched its primitive cell for a lower electronic or magnetic state. Its Fermi surface is in r²SCAN, PBEsol, LAK (the meta-GGA of Lebeda, Aschebrock and Kümmel), HSE06 and r²SCAN with spin–orbit coupling, all from that structure and any moments, with no further search. Spin–orbit coupling is left out unless it's named. The interpolated bands were cut into sheets at a row of energies, for a thermal mean at 295 K, and Chambers's formula was summed over the electrons' semiclassical orbits on them, without magnetic breakdown. Except in any section on phonons, the scattering isn't calculated. Every state is assumed to have either the same mean free path λ or the same relaxation time, whose size then cancels from the weak-field Hall coefficient.", "definitions": "The Hall tensor R is that of E = (R B) × J, and is negative for electrons. Its mean is a third of its trace. The Hall density is 1/|eR|, from that mean, and counts the carriers only for a single round pocket. ρλ is the resistivity times an equal path, and its mean is that of the mean conductivity. The Hall mobility is the size of the mean R over the mean resistivity, so in an anisotropic metal it mixes directions. It's left out where the anisotropy is extreme, or puts it above the mobility for every choice of axes. The ballistic conductance is per area of the named plane. x lies along a, y in the plane of a and b, and z at right angles to both.", "tests": "Our tests, as shares of a Hall tensor's largest component (or of 0.5e-10 m³/C, if that is more), for assumed scattering: in the main method, finer meshes and sheets moved about 4,000 metals' tensors at 0 K by a median 0.3%, about one in 100 by over 10%, and the worst by 56%. Our own sum over the triangles stands in for the orbits where the usual sheets failed, where ρλ differs over tenfold between directions, or where the tensors at 0 and 295 K lie very far apart. In PBEsol, VASP with BoltzTraP2 repeated 131 cells of up to 8 atoms within a median 2.5% for equal paths and 5% for equal times, though a tenth were over about 20% off, and the worst 73%. The finer settings moved the mean transverse magnetoresistance at 100 T nm by a median 0.3% of itself and up to 20%, where it's over 0.001%. HSE06's k-mesh is twice as coarse as the others', and neither it nor the phonons' meshes were tested.", "lab_check": "Our Hall coefficients missed their lab check, which was fixed beforehand for equal paths. In 15 nonmagnetic compounds at room temperature, two of them silicides and none an aluminide, the main method's differed from the measured ones by a median 59%, with one sign wrong, and 5 of 14 elements' signs were wrong too. For equal times the compounds' differed by 57%, with no sign wrong. With the phonons' own scattering they differed by 39%, with no sign wrong, in the 14 that gave a value. Most of the measurements are of films or were read off figures, and three doubtful ones were left out. Other studies of three of our worst misses, which we looked for only afterwards, differ from those used by up to tenfold and lie nearer to ours, so these figures may overstate our errors up to twofold.", "series": ["The Au–Cu system: Hall coefficients"], "doubts": ["Some of these results are doubtful; see the notes after them."], "with_the_phonons'_scattering": {"method": "The linearised Boltzmann equation was solved at 295 K, at each functional's own 0 K lattice and without spin–orbit coupling, with harmonic phonons and their couplings from density-functional perturbation theory. It leaves out thermal expansion, anharmonicity, defects and all other scattering. The mean free path is ρλ over the resistivity, averaged over three axes.", "by_method": {"RPBE": {"Hall_coefficient_1e-10_m3_C": {"field along a": -0.502, "field along c": -0.122, "mean": -0.375}, "resistivity_uohm_cm": {"along a": 3.3, "along c": 3.56, "mean": 3.39}, "mean_free_path_nm": 24.6, "Hall_mobility_cm2_V_s": 11.0, "cell_lengths_A": [2.907, 2.907, 3.665]}}, "no_result": {"r²SCAN": "Its harmonic phonons have imaginary modes, of up to 2.3i meV, beside which the scattering has no converged value.", "PBEsol": "Its harmonic phonons have imaginary modes, of up to 1.3i meV, beside which the scattering has no converged value."}, "the_resistivity's_lab_check": "This method missed its lab check. At room temperature the main method differed from the measured phonon-limited resistivities of 10 compounds by a factor of 1.6 on average (7 too low). Studies of one compound can differ by 70%. It differed from 16 less certain values, most of which include defects' resistance, by a factor of 1.9 on average (15 too low)."}, "Hall_coefficient_at_295_K_for_assumed_scattering_1e-10_m3_C": {"r²SCAN": {"equal_mean_free_paths": {"field along a": -0.587, "field along c": -0.551, "mean": -0.575}, "equal_relaxation_times": {"field along a": -0.595, "field along c": -0.315, "mean": -0.502}}, "PBEsol": {"equal_mean_free_paths": {"field along a": -0.542, "field along c": -0.575, "mean": -0.553}, "equal_relaxation_times": {"field along a": -0.54, "field along c": -0.269, "mean": -0.45}}, "LAK": {"equal_mean_free_paths": {"field along a": -0.629, "field along c": -0.515, "mean": -0.591}, "equal_relaxation_times": {"field along a": -0.648, "field along c": -0.367, "mean": -0.554}}, "HSE06": {"equal_mean_free_paths": {"field along a": -0.583, "field along c": -0.604, "mean": -0.59}, "equal_relaxation_times": {"field along a": -0.573, "field along c": -0.236, "mean": -0.461}}, "r²SCAN with spin–orbit coupling": {"equal_mean_free_paths": {"field along a": -0.359, "field along c": -0.664, "mean": -0.46}, "equal_relaxation_times": {"field along a": -0.527, "field along c": -0.295, "mean": -0.45}}}, "its_mean_for_equal_paths": {"sign": "All 5 methods with a value have it negative, though they share that assumption.", "range_across_methods_1e-10_m3_C": 0.131, "as_percent_of_their_mean_size": 24.0}, "from_that_mean": {"r²SCAN": {"sign": "as of electrons", "Hall_density_1e22_per_cm3": 10.9, "Hall_density_per_atom": 1.58, "Hall_mobility_for_each_nm_of_path_cm2_V_s": 0.722}, "PBEsol": {"sign": "as of electrons", "Hall_density_1e22_per_cm3": 11.3, "Hall_density_per_atom": 1.64, "Hall_mobility_for_each_nm_of_path_cm2_V_s": 0.687}, "LAK": {"sign": "as of electrons", "Hall_density_1e22_per_cm3": 10.6, "Hall_density_per_atom": 1.53, "Hall_mobility_for_each_nm_of_path_cm2_V_s": 0.752}, "HSE06": {"sign": "as of electrons", "Hall_density_1e22_per_cm3": 10.6, "Hall_density_per_atom": 1.54, "Hall_mobility_for_each_nm_of_path_cm2_V_s": 0.724}, "r²SCAN with spin–orbit coupling": {"sign": "as of electrons", "Hall_density_1e22_per_cm3": 13.6, "Hall_density_per_atom": 1.97, "Hall_mobility_for_each_nm_of_path_cm2_V_s": 0.557}}, "by_band_in_r²SCAN_for_equal_paths": {"about": "The bands near the Fermi level, upwards in energy, but for those with next to no part. Two that a screw axis sticks together on a face of the zone count as one.", "bands": [{"percent_of_the_conductivity": 40.4, "part_of_the_mean_Hall_coefficient_1e-10_m3_C": 0.473}, {"percent_of_the_conductivity": 59.6, "part_of_the_mean_Hall_coefficient_1e-10_m3_C": -1.05}]}, "magnetoresistance": {"about": "The rise of the resistivity in a field, in % and to no finer than 0.001, for equal paths. It depends only on the field times the path. A mean is over fields and currents along x, y and z. These values have no lab check.", "transverse_mean": {"r²SCAN": {"100 T nm": 1.0, "1000 T nm": 21.0}, "PBEsol": {"100 T nm": 0.93, "1000 T nm": 21.0}, "LAK": {"100 T nm": 1.2, "1000 T nm": 21.0}, "HSE06": {"100 T nm": 0.88, "1000 T nm": 21.0}, "r²SCAN with spin–orbit coupling": {"100 T nm": 0.84, "1000 T nm": 21.0}}, "longitudinal_mean": {"r²SCAN": {"100 T nm": 0.11, "1000 T nm": 1.8}, "PBEsol": {"100 T nm": 0.11, "1000 T nm": 1.9}, "LAK": {"100 T nm": 0.096, "1000 T nm": 1.7}, "HSE06": {"100 T nm": 0.11, "1000 T nm": 1.8}, "r²SCAN with spin–orbit coupling": {"100 T nm": 0.13, "1000 T nm": 2.5}}, "in_r²SCAN_at_100_T_nm": {"field along x": {"current along x": 0.086, "current along y": 1.1, "current along z": 0.35}, "field along y": {"current along x": 1.1, "current along y": 0.086, "current along z": 0.35}, "field along z": {"current along x": 1.6, "current along y": 1.6, "current along z": 0.16}}}, "Fermi_surface": {"r²SCAN": {"rho_lambda_1e-16_ohm_m2": {"along a": 7.57, "along c": 8.89, "mean": 7.96}, "mean_speed_1e5_m_s": 12.4, "ballistic_conductance_1e15_S_m2": {"(001)": 0.875, "(100)": 0.997, "(110)": 0.943, "(101)": 0.916, "(111)": 0.963}}, "PBEsol": {"rho_lambda_1e-16_ohm_m2": {"along a": 7.72, "along c": 8.8, "mean": 8.05}, "mean_speed_1e5_m_s": 11.5, "ballistic_conductance_1e15_S_m2": {"(001)": 0.879, "(100)": 0.983, "(110)": 0.927, "(101)": 0.904, "(111)": 0.95}}, "LAK": {"rho_lambda_1e-16_ohm_m2": {"along a": 7.4, "along c": 8.96, "mean": 7.86}, "mean_speed_1e5_m_s": 12.9, "ballistic_conductance_1e15_S_m2": {"(001)": 0.873, "(100)": 1.01, "(110)": 0.963, "(101)": 0.929, "(111)": 0.98}}, "HSE06": {"rho_lambda_1e-16_ohm_m2": {"along a": 7.78, "along c": 9.01, "mean": 8.15}, "mean_speed_1e5_m_s": 14.7, "ballistic_conductance_1e15_S_m2": {"(001)": 0.851, "(100)": 0.969, "(110)": 0.916, "(101)": 0.902, "(111)": 0.941}}, "r²SCAN with spin–orbit coupling": {"rho_lambda_1e-16_ohm_m2": {"along a": 7.99, "along c": 8.87, "mean": 8.26}, "mean_speed_1e5_m_s": 11.7, "ballistic_conductance_1e15_S_m2": {"(001)": 0.861, "(100)": 0.949, "(110)": 0.9, "(101)": 0.883, "(111)": 0.926}}}, "at_0_K": {"Hall_coefficient_1e-10_m3_C": {"r²SCAN": {"equal_mean_free_paths": {"field along a": -0.588, "field along c": -0.55, "mean": -0.575}, "equal_relaxation_times": {"field along a": -0.595, "field along c": -0.315, "mean": -0.502}}}, "largest_change_of_a_component_with_finer_meshes_and_sheets_in_r²SCAN": {"equal_mean_free_paths": {"1e-10_m3_C": 0.001, "percent_of_the_largest_component": 0.1}, "equal_relaxation_times": {"1e-10_m3_C": 0.001, "percent_of_the_largest_component": 0.2}}}, "copper_calculated_likewise": {"Hall_coefficient_at_295_K_1e-10_m3_C": {"with_the_phonons'_scattering": {"r²SCAN": -0.399, "PBEsol": -0.389, "RPBE": -0.477}, "equal_mean_free_paths": {"r²SCAN": -0.357, "PBEsol": -0.358, "LAK": -0.35, "HSE06": -0.375}, "equal_relaxation_times": {"r²SCAN": -0.452, "PBEsol": -0.453, "LAK": -0.444, "HSE06": -0.472}}, "transverse_magnetoresistance_at_100_T_nm_percent": {"r²SCAN": 0.027, "PBEsol": 0.027, "LAK": 0.027, "HSE06": 0.028}}, "structure_in_r²SCAN": {"conventional_cell": {"lengths_A": [2.8636, 2.8636, 3.5432], "angles_deg": [90.0, 90.0, 90.0]}, "primitive_vectors_A": [[2.8636, 0.0, 0.0], [0.0, 2.8636, 0.0], [0.0, 0.0, 3.5432]], "fractional_sites": [["Cu", 0.0, 0.0, 0.0], ["Au", 0.5, 0.5, 0.5]]}, "notes_on_the_results": {"doubts": ["Its lattice has imaginary harmonic phonons at 295 K in r²SCAN and PBEsol, of up to 2.3i meV. Whether the real crystal keeps this structure wasn't calculated."]}, "run_times": ["r²SCAN relaxation of the crystal, with a search for lower electronic states, in our DFT code (2 atoms): 25 s on 32 vCPUs (AMD EPYC).", "r²SCAN Fermi sheets at 295 K, with their orbits in a magnetic field, in our DFT code (2 atoms): 70 s on 16 vCPUs (AMD EPYC 9R45).", "r²SCAN Fermi sheets at 0 K, with their orbits in a magnetic field, in our DFT code, 2 runs (2 atoms): 15 to 29 s each on 16 vCPUs (AMD EPYC, Intel Xeon).", "PBEsol Fermi sheets at 295 K, with their orbits in a magnetic field, in our DFT code (2 atoms): 45 s on 16 vCPUs (AMD EPYC).", "LAK Fermi sheets at 295 K, with their orbits in a magnetic field, in our DFT code (2 atoms): 139 s on 16 vCPUs (AMD EPYC).", "HSE06 Fermi sheets at 295 K, with their orbits in a magnetic field, in our DFT code (2 atoms): 144 s on 16 vCPUs (Intel Xeon).", "r²SCAN with spin–orbit coupling Fermi sheets at 295 K, with their orbits in a magnetic field, in our DFT code (2 atoms): 96 s on 16 vCPUs (AMD EPYC).", "r²SCAN phonons and their Hall coefficient, in our DFT code (2 atoms): 730 s on 32 vCPUs (Intel Xeon).", "PBEsol relaxation of the crystal, with a search for lower electronic states, in our DFT code (2 atoms): 21 s on 32 vCPUs (AMD EPYC).", "PBEsol phonons and their Hall coefficient, in our DFT code (2 atoms): 486 s on 32 vCPUs (Intel Xeon).", "RPBE relaxation of the crystal, with a search for lower electronic states, in our DFT code (2 atoms): 23 s on 32 vCPUs (AMD EPYC).", "RPBE phonons and their Hall coefficient, in our DFT code (2 atoms): 183 s on 32 vCPUs (Intel Xeon)."]}